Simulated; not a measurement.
{"title": "The residual resistivity of Ru (hcp) with Mg on sites of Ru, 6.2 for each 100 of all its sites", "composition, at.%": {"Ru": 93.8, "Mg": 6.2}, "the perfect crystal": "Ru (hcp), P6_3/mmc (194)", "series": ["The residual resistivity of Ru (hcp) with Mg on sites of Ru", "The residual resistivity of Ru (hcp) with defects, about 6 for each 100 of all the crystal's sites", "The residual resistivity of metals with Mg on sites of the host, about 6 for each 100 of all the crystal's sites"], "method": "The Kubo–Greenwood formula, summed by our own script on the levels and velocities of plane-wave PAW DFT in VASP 6.6.1, in r²SCAN, PBEsol and LDA, all on structures that PBEsol relaxed at 400 eV on 2×2×2 k-points. Each method has one self-consistent run on each cell, on 8 other inequivalent k-points, at 400 eV, with a Gaussian smearing of 0.1 eV and the PBE PAW datasets Mg and Ru. The runs have no spin, and no moments were tried. A periodic cell conducts perfectly by itself, so each one's conductivity, as a mean over directions, was summed with an added scattering rate η of 0.1 to 0.5 eV (a Lorentzian's half width), and fitted to 1/(ρ + aη) + cη. The result is the cells' mean ρ, and the extrapolation is our own. The atoms are at rest, so it leaves out phonons, as well as grain boundaries, surfaces, spin–orbit coupling and localisation beyond the cell.", "structures found by": "Three supercells of different shapes each had 192 Ru sites. In each, 12 random Ru atoms were replaced by Mg. Each cell was shaken and relaxed on the learned potential PET-MAD, and PBEsol then relaxed its atoms and its cell. The disorder is frozen in, and wasn't annealed. We didn't calculate whether the crystal would hold so much, or would hold it in this form, so a real film may instead have other defects, clusters or a second phase.", "our tests": "We compared about 680 of our results with about 3 defects for each 100 sites, in PBEsol, with the dilute limit by another method and program, which they needn't match exactly. In hosts with ample carriers, about 530 defects with no spin gave a median of 0.99 times that limit, with four fifths between 0.78 and 1.22 times, and all between 0.3 and 2.5. Another 70 weak scatterers, whose limit is under 5 µΩ·cm, gave 0.8 to 2.3 times, and 34 that were run with spin 0.2 to 1.9. In semimetals and other hosts with few carriers, 46 gave 0.1 to 3.3 times. That leaves out the cases that we call unresolved and ten whose guests lay in another place, and no larger amount was compared. The functionals share these errors, so their spread is no bound on them.", "lab check": "This method narrowly passed its lab check on crystals. r²SCAN (or PBEsol, for three with moments) was off by a factor of 1.32 on average, where our limit for passing is 1.35, against the measured residual resistivities of 21 crystals with 2 to 26% of vacancies or solutes. It gave 0.6 to 1.3 times the measured value, but 3.5 times for one nitride whose perfect crystal is unstable. It put in the right order all ten pairs that differ only in amount, and whose measured values differ by over 20%. None had interstitials or exchanged atoms, and none was of NiAl, TiN, Ru, Mo, Rh or Ir.", "results": {"r²SCAN": {"the residual resistivity, in µΩ·cm": 37.5, "the same from each cell alone, µΩ·cm": [35.7, 39.1, 37.7], "the same from η of 0.2 to 0.6 eV, µΩ·cm": 38.7, "the same for the perfect crystal, which should give zero, µΩ·cm": 0.3, "states at the Fermi level, per eV and atom": 0.79, "the perfect crystal's states there": 0.83}, "PBEsol": {"the residual resistivity, in µΩ·cm": 37.3, "the same from each cell alone, µΩ·cm": [35.2, 39.1, 37.8], "the same from η of 0.2 to 0.6 eV, µΩ·cm": 38.5, "the same for the perfect crystal, which should give zero, µΩ·cm": 0.3, "states at the Fermi level, per eV and atom": 0.83, "the perfect crystal's states there": 0.85}, "LDA": {"the residual resistivity, in µΩ·cm": 37.2, "the same from each cell alone, µΩ·cm": [35.2, 38.9, 37.6], "the same from η of 0.2 to 0.6 eV, µΩ·cm": 38.4, "the same for the perfect crystal, which should give zero, µΩ·cm": 0.3, "states at the Fermi level, per eV and atom": 0.83, "the perfect crystal's states there": 0.86}}, "the methods' range, as % of their mean": 1, "the resistivity over the number of defects for each 100 of all the sites, µΩ·cm": {"r²SCAN": 6.0, "PBEsol": 6.0, "LDA": 6.0}, "each element's rough share of the states at the Fermi level within the atoms' spheres, in r²SCAN, %": {"Ru": 100, "Mg": 0}, "the relaxed cells, in PBEsol": {"density, g/cm³": 11.9, "the perfect crystal's density, g/cm³": 12.7, "swelling over the perfect crystal with as many sites, % by volume (unsure by 0.5 points or more)": 1.2, "the largest principal strain of any cell against the perfect crystal, at equal volumes, % (unsure by up to 2 points)": 0.4, "rms move of the atoms from their sites, Å": 0.05, "shortest and typical distance from an atom of the first element to the nearest of the second, Å": {"Mg–Mg": [2.69, 3.56], "Mg–Ru": [2.64, 2.66], "Ru–Ru": [2.53, 2.59]}}, "the first cell": {"vectors, Å": [[5.385, -9.326, -8.544], [10.766, -0.002, 8.545], [-5.377, -9.318, 8.54]], "atoms, Å": [["Mg", 0.0, -12.45, 5.35], ["Mg", 5.38, -12.45, 1.09], ["Mg", 5.37, -10.87, -1.1], ["Mg", 4.05, -10.1, 9.6], ["Mg", 5.38, -6.18, -1.08], ["Mg", 9.44, -10.11, 1.1], ["Mg", 9.44, -8.52, -1.09], ["Mg", 2.68, -15.55, -1.09], ["Mg", 6.72, -3.88, 3.22], ["Mg", 1.33, -8.57, -1.07], ["Mg", 10.75, -6.2, 7.47], ["Mg", -1.35, -3.88, 3.19], ["Ru", 1.35, -14.75, 1.1], ["Ru", 2.7, -15.54, 3.16], ["Ru", 0.01, -12.43, 1.09], ["Ru", 1.36, -13.2, 3.16], ["Ru", 1.39, -13.18, 7.54], ["Ru", -1.36, -10.07, 5.32], ["Ru", 0.0, -10.85, 7.52], ["Ru", -2.68, -7.8, 5.28], ["Ru", -1.32, -8.57, 7.49], ["Ru", 2.69, -17.1, 1.11], ["Ru", 4.05, -17.87, 3.23], ["Ru", 4.04, -14.78, 5.36], ["Ru", 5.4, -15.48, 7.47], ["Ru", 2.67, -12.43, 1.04], ["Ru", 4.03, -13.22, 3.26], ["Ru", 2.72, -12.43, 5.33], ["Ru", 4.05, -13.19, 7.48], ["Ru", 1.36, -10.11, 1.13], ["Ru", 2.7, -10.89, 3.22], ["Ru", 1.37, -10.08, 5.33], ["Ru", 2.68, -10.89, 7.41], ["Ru", 1.31, -10.1, 9.64], ["Ru", 2.7, -10.84, 11.78], ["Ru", -0.02, -7.78, 1.17], ["Ru", 1.35, -8.54, 3.2], ["Ru", 0.0, -7.77, 5.36], ["Ru", 1.36, -8.56, 7.47], ["Ru", 0.01, -7.76, 9.6], ["Ru", 1.37, -8.54, 11.73], ["Ru", -1.32, -5.46, 5.33], ["Ru", 0.04, -6.22, 7.47], ["Ru", 4.05, -14.8, 1.1], ["Ru", 5.4, -15.52, 3.19], ["Ru", 2.68, -12.43, -3.15], ["Ru", 4.03, -13.22, -1.13], ["Ru", 6.74, -14.77, 5.34], ["Ru", 8.09, -15.54, 7.46], ["Ru", 6.75, -13.22, 3.27], ["Ru", 5.38, -12.44, 5.32], ["Ru", 6.73, -13.22, 7.47], ["Ru", 5.42, -12.46, 9.6], ["Ru", 6.73, -13.2, 11.74], ["Ru", 4.01, -10.09, -3.28], ["Ru", 4.01, -10.05, 1.14], ["Ru", 5.39, -10.86, 3.26], ["Ru", 4.04, -10.1, 5.37], ["Ru", 5.4, -10.88, 7.42], ["Ru", 5.4, -10.89, 11.8], ["Ru", 2.7, -7.74, -3.26], ["Ru", 4.06, -8.53, -1.08], ["Ru", 2.71, -7.76, 1.11], ["Ru", 4.05, -8.54, 3.24], ["Ru", 2.69, -7.78, 5.32], ["Ru", 4.05, -8.52, 7.43], ["Ru", 2.68, -7.73, 9.61], ["Ru", 4.04, -8.54, 11.8], ["Ru", 8.08, -17.09, 5.34], ["Ru", 9.41, -17.86, 7.46], ["Ru", 1.35, -5.43, 1.11], ["Ru", 2.7, -6.21, 3.23], ["Ru", 1.35, -5.45, 5.32], ["Ru", 2.68, -6.21, 7.46], ["Ru", 6.78, -14.8, 1.06], ["Ru", 8.08, -15.54, 3.22], ["Ru", 0.02, -3.11, 1.01], ["Ru", 1.38, -3.88, 3.2], ["Ru", 5.41, -12.45, -3.22], ["Ru", 6.76, -13.25, -1.12], ["Ru", 9.43, -14.76, 9.59], ["Ru", 0.0, -15.54, 3.21], ["Ru", 8.08, -12.43, 5.36], ["Ru", 9.44, -13.2, 7.46], ["Ru", 8.07, -12.42, 9.61], ["Ru", -1.36, -13.21, 3.14], ["Ru", 6.74, -10.07, 1.1], ["Ru", 8.06, -10.9, 3.26], ["Ru", 6.75, -10.09, 5.36], ["Ru", 8.09, -10.87, 7.48], ["Ru", 6.77, -10.1, 9.63], ["Ru", 8.1, -10.88, 11.76], ["Ru", 6.74, -10.09, 13.88], ["Ru", -2.68, -10.9, 7.45], ["Ru", 5.39, -7.8, -3.27], ["Ru", 6.72, -8.53, -1.06], ["Ru", 5.38, -7.79, 1.13], ["Ru", 6.74, -8.55, 3.24], ["Ru", 5.39, -7.76, 5.33], ["Ru", 6.73, -8.55, 7.48], ["Ru", 5.41, -7.74, 9.63], ["Ru", 6.73, -8.54, 11.73], ["Ru", 5.4, -7.75, 13.9], ["Ru", -4.05, -8.57, 7.46], ["Ru", 4.0, -5.48, -3.28], ["Ru", 4.03, -5.42, 1.14], ["Ru", 5.37, -6.24, 3.19], ["Ru", 4.05, -5.43, 5.35], ["Ru", 5.4, -6.22, 7.48], ["Ru", 4.04, -5.45, 9.6], ["Ru", 5.38, -6.22, 11.75], ["Ru", 9.42, -14.76, 5.33], ["Ru", 10.73, -15.54, 7.48], ["Ru", -2.72, -12.43, 5.32], ["Ru", 3.98, -3.87, -1.01], ["Ru", 2.68, -3.11, 1.09], ["Ru", 3.99, -3.87, 3.23], ["Ru", 2.69, -3.09, 5.35], ["Ru", 4.03, -3.88, 7.49], ["Ru", 8.09, -12.46, 1.06], ["Ru", 9.44, -13.2, 3.19], ["Ru", 1.34, -0.77, 1.07], ["Ru", 2.69, -1.55, 3.17], ["Ru", 6.76, -10.08, -3.27], ["Ru", 8.05, -10.89, -1.1], ["Ru", 0.02, -17.09, 1.06], ["Ru", 6.72, -8.56, -5.38], ["Ru", 10.77, -12.44, 5.36], ["Ru", 1.32, -13.19, -1.07], ["Ru", 10.78, -10.9, 3.26], ["Ru", 9.43, -10.1, 5.32], ["Ru", 10.76, -10.92, 7.48], ["Ru", 9.41, -10.1, 9.59], ["Ru", 0.01, -10.87, 3.17], ["Ru", 8.04, -7.74, -3.27], ["Ru", 8.04, -7.73, 1.12], ["Ru", 9.4, -8.53, 3.24], ["Ru", 8.08, -7.76, 5.36], ["Ru", 9.37, -8.58, 7.47], ["Ru", 8.09, -7.78, 9.61], ["Ru", -1.35, -8.55, 3.21], ["Ru", 1.39, -14.79, 5.27], ["Ru", 8.08, -6.21, -1.08], ["Ru", 6.77, -5.44, 1.08], ["Ru", 8.09, -6.23, 3.22], ["Ru", 6.74, -5.45, 5.4], ["Ru", 8.04, -6.22, 7.51], ["Ru", 6.72, -5.43, 9.62], ["Ru", 8.06, -6.24, 11.77], ["Ru", 12.1, -14.76, 5.28], ["Ru", 5.38, -3.1, 1.0], ["Ru", 5.37, -3.11, 5.37], ["Ru", 6.73, -3.88, 7.45], ["Ru", 10.77, -12.47, 1.06], ["Ru", 12.08, -13.21, 3.19], ["Ru", -1.33, -10.09, 9.62], ["Ru", 5.37, -1.53, 3.2], ["Ru", 9.43, -10.12, -3.25], ["Ru", 10.78, -10.91, -1.11], ["Ru", 12.13, -10.12, 5.28], ["Ru", 2.71, -10.88, -1.05], ["Ru", 10.8, -7.73, 1.11], ["Ru", 12.12, -8.57, 3.2], ["Ru", 10.75, -7.78, 5.25], ["Ru", 9.42, -5.45, 1.08], ["Ru", 10.76, -6.2, 3.22], ["Ru", 9.4, -5.42, 5.27], ["Ru", 9.4, -5.44, 9.61], ["Ru", 0.02, -6.23, 3.21], ["Ru", 2.71, -12.45, 9.59], ["Ru", 9.46, -3.87, 3.19], ["Ru", 8.09, -3.1, 5.4], ["Ru", 9.4, -3.85, 7.5], ["Ru", 8.05, -3.09, 9.57], ["Ru", 6.72, -0.77, 5.34], ["Ru", 8.07, -1.55, 7.46], ["Ru", 12.15, -10.1, 1.04], ["Ru", 13.44, -10.86, 3.18], ["Ru", 5.41, -17.07, 5.27], ["Ru", 12.15, -8.55, -1.07], ["Ru", 13.46, -7.77, 1.08], ["Ru", 4.03, -8.54, -5.38], ["Ru", 6.73, -14.76, 9.62], ["Ru", 13.46, -6.22, 3.17], ["Ru", 12.13, -5.44, 5.29], ["Ru", 2.74, -6.21, -1.05], ["Ru", 10.77, -3.13, 5.36], ["Ru", 1.36, -3.85, -1.07], ["Ru", 4.04, -10.1, 13.87], ["Ru", 10.78, -1.53, 7.48], ["Ru", 14.79, -10.11, 1.07], ["Ru", 5.4, -10.85, -5.32]]}, "run_times": ["relaxations with the learned potential PET-MAD, and not DFT, 4 runs (192 atoms): 36 to 42 s each on 4 vCPUs (AMD EPYC).", "PBEsol relaxation, in VASP, 4 runs (192 atoms): 1,174 to 2,310 s each on 32 vCPUs (AMD EPYC, Intel Xeon).", "r²SCAN single point with optical matrix elements, in VASP, 6 runs (192 atoms): 1,785 to 4,702 s each on 32 vCPUs (AMD EPYC, Intel Xeon).", "PBEsol single point with optical matrix elements, in VASP, 6 runs (192 atoms): 1,512 to 3,547 s each on 32 vCPUs (AMD EPYC, Intel Xeon).", "LDA single point with optical matrix elements, in VASP, 6 runs (192 atoms): 1,622 to 3,692 s each on 32 vCPUs (AMD EPYC)."]}